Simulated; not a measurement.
{"formula": "RbPuO4", "space_group": "P2_1/c", "property": "refractive index and optical absorption", "method": {"name": "r²SCAN by independent particles, moved to HSE06's gap, without excitons, local fields, phonons or spin–orbit coupling", "program": "dft", "known_error": "In our test on PbTe, whose gap spin–orbit coupling nearly closes, this method falsely made it a solar cell of 28% efficiency."}, "notes": ["In a magnet one shift for all transitions is crude, and those within an ion's own shell, which colour many such crystals, are missing. With Pu, spin–orbit coupling could lower the edge by anything from almost nothing to about 1.2 eV, and no value from this spectrum is corrected for that. If p, d or f levels of Pu form a band edge, spin–orbit coupling mixes them, which can brighten a weak or forbidden transition, though not one that parity forbids, and can shrink the spread between polarisations. r²SCAN misplaces the f levels of Pu, so the transitions from or to them are unreliable.", "Spin–orbit coupling, which is left out, splits a partly filled f shell, and may change the gap and this spectrum markedly.", "The onsets share the error of HSE06's gap. We have no test on such magnets, and in our tests on four magnetic dioxides of actinides HSE06 missed the measured gap by 0.3 eV on average.", "Coordinates of k are in the reciprocal axes of the conventional cell.", "The remaining notes are on the crystal's structure and ground state.", "A partly filled 5f shell has several states in r²SCAN, and a calculation can end in one that is up to 0.1 eV per atom above the lowest, with another gap and another ranking of the magnetic orders.", "r²SCAN puts the filled 5f levels of plutonium too high and the empty ones too low, so the real gap may be much wider than r²SCAN's, as it was by 1.5 to 2 eV in our tests of three dioxides.", "With spin–orbit coupling a gap in r²SCAN is usually too narrow, so it needn't be nearer the real one than the gap without.", "r²SCAN can choose the wrong magnetic order, or give one to a crystal that really has none."], "caution": "Some of these results are doubtful; see the notes after them.", "structure": {"cell": {"a": 6.111, "b": 8.124, "c": 8.203, "beta": 91.11}, "sites": [["Rb", "4e", 0.4839, 0.2035, 0.2467], ["Pu", "2a", 0, 0, 0], ["Pu", "2c", 0, 0, 0.5], ["O", "4e", 0.0917, 0.5193, 0.2273], ["O", "4e", 0.1107, 0.2249, 0.0038], ["O", "4e", 0.2723, 0.5714, 0.5517], ["O", "4e", 0.2734, 0.5543, 0.9407]], "relaxed_in": "r²SCAN", "starting_structure": "a guess, made by putting other elements into another crystal's structure, and relaxing or resizing it with learned potentials"}, "values": {"refractive_index_at_long_wavelengths": 2.06, "electronic_permittivity": 4.25, "refractive_index_at_589_nm": 2.16, "refractive_index_at_589_nm_by_polarisation": {"at 24° from a": 2.09, "along b": 2.18, "at 25° from c": 2.22}, "birefringence_at_long_wavelengths": 0.087, "birefringence_at_589_nm": 0.129, "abbe_number": 12, "onset_of_direct_absorption_at_1_per_μm_eV": 3.33, "onset_above_band_gap_eV": 0.13, "onset_of_direct_absorption_at_10_per_μm_eV": 3.52, "direct_absorption_at_589_nm_per_μm": 0, "efficiency_of_an_ideal_solar_cell_0.5_μm_thick_by_direct_absorption_percent": 2.1}, "ground_state": {"method": "r²SCAN", "program": "dft", "energy_above_hull_meV_per_atom": 0, "magnetic_order": "ferrimagnetic"}, "notes_on_the_results": {"notes": ["Spin–orbit coupling takes much of r²SCAN's gap, so this spectrum, which lacks it, may be far from the real one.", "Every transition is moved up by 1.42 eV, which makes the least direct gap 3.22 eV, as in HSE06. That is also its band gap, to within 0.02 eV.", "The transition across r²SCAN's least direct gap, at the zone-boundary point k = (0.5, 0, 0), is forbidden or nearly so: its Kane energy 2|p|²/m is under 0.01 eV. The first transition at that point whose mean Kane energy is 1 eV or more lies 3.00 eV higher.", "Some polarisation reaches 1 per μm at 3.30 eV, and at 3.55 eV all of them do, a spread of 0.25 eV. The first polarisation lies nearly perpendicular to the ab plane and the last at 3° from a, 84° apart.", "Up to 10 eV, the mean ε₂, smoothed by 0.1 eV, has peaks of 4.8 at 3.8 eV and 4.1 at 7.5 eV.", "Sunlight (AM1.5G) offers 1.1 mA/cm² above the band gap of 3.20 eV, of which a film 500 nm thick on a mirror, with no reflection at its front, absorbs 0.8. With only the radiative loss of a perfect absorber with that gap, a film's efficiency would be 2.1%.", "The remaining notes are on the crystal's structure and ground state.", "The ground state's moments on plutonium are the spins alone, without the orbital moments that spin–orbit coupling brings. The real moments on plutonium, and their order, may be quite different, or they may vanish.", "Its opposed Pu moments are equal, as in an antiferromagnet, and it counts as ferrimagnetic only because no symmetry relates their sites."]}, "run_times": {"this_property": ["HSE06 single point, 2 runs (24 atoms, 16 k-points, spin-polarised): 3.2 to 6.4 min each on 16 vCPUs.", "PBEsol+U single point, 2 runs (24 atoms, 8 k-points, spin-polarised): 24 to 49 s each on 4 vCPUs.", "PBEsol+U search for the lowest filling of the orbitals (24 atoms, 8 k-points, spin-polarised, light settings): 43 s on 4 vCPUs (Intel Xeon).", "r²SCAN single point with independent-particle optics, 2 runs (24 atoms, 120 k-points, spin-polarised): 2.2 min (1 k-point for the optics, 85 empty bands) and 24 min (130 empty bands, k·p interpolation between the k-points) on 16 vCPUs (Intel Xeon).", "Together these used 9.6 vCPU-hours."]}}